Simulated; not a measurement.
{"formula": "KNa2PO3S", "space_group": "Cm", "property": "orbital make-up of the electronic states", "method": {"name": "r²SCAN, with Löwdin's projections of the states", "program": "our DFT code", "known_error": "In our tests on 61 crystals, our DFT code and VASP agreed within 0.05 eV on a centre and 1 point on a share nine times in ten, but another choice of orbitals often changes a share by 10 to 60% of itself, and typically moves a centre by 0.1 eV, or by 0.3 for an early metal's d and 0.7 for a metal's p."}, "notes": ["Our DFT code projects the states on free atoms' orbitals, made orthogonal by Löwdin's method, and our own script averages over energy, so counts and shares are approximate.", "A shell's centre is the mean energy of the middle 80% of its filled states, over all its element's atoms, and its marks are the means around their 10% and 90% points. Its count includes its share of the bonds, so a formally empty shell has one too.", "Energies are from the valence-band top, and states are counted down to −12 eV, or −17 for K 3p. A shell may have gaps between its marks, so its centre is a mean and needn't be a level. Weight in a distant band can pull a mark far out, and the centre too.", "The shares of the highest filled and the lowest empty state are means over any states that are degenerate with them. Those within 0.3 eV can differ, since a flatter band nearby can outweigh that state.", "The remaining notes are on the crystal's structure and ground state.", "The gap in r²SCAN is typically 20 to 30% too narrow, by our tests."], "caution": "Some of these results are doubtful; see the notes after them.", "values": {"filled_shells": {"K 3p": {"electrons_per_atom": 6.0, "centre_eV": -12.32, "lower_mark_eV": -12.5, "upper_mark_eV": -12.1}, "P 3p": {"electrons_per_atom": 1.4, "centre_eV": -5.38, "lower_mark_eV": -11.6, "upper_mark_eV": -3.8}, "O 2p": {"electrons_per_atom": 5.1, "centre_eV": -2.68, "lower_mark_eV": -5.4, "upper_mark_eV": -0.6}, "S 3p": {"electrons_per_atom": 5.0, "centre_eV": -0.93, "lower_mark_eV": -4.0, "upper_mark_eV": -0.1}}, "shares_within_0.3_eV_of_the_valence_band_top_percent": {"S 3p": 70, "O 2p": 26, "the rest": 3}, "shares_within_0.3_eV_of_the_conduction_band_bottom_percent": {"S 3p": 2, "O 2p": 2, "the rest": 96}, "shares_of_the_highest_filled_state_percent": {"S 3p": 68, "O 2p": 29, "the rest": 3}, "shares_of_the_lowest_empty_state_percent": {"S 3p": 1, "the rest": 98}}, "structure": {"cell": {"a": 7.671, "b": 7.9, "c": 5.483, "beta": 127.86}, "sites": [["K", "2a", 0, 0, 0], ["Na", "4b", -0.0012, 0.2845, 0.4565], ["P", "2a", 0.3932, 0, 0.8911], ["O", "2a", 0.3785, 0, 0.5991], ["O", "4b", 0.2905, 0.1608, 0.9123], ["S", "2a", 0.724, 0, 0.29]], "relaxed_in": "r²SCAN", "starting_structure": "a calculated one from the Open Quantum Materials Database"}, "ground_state": {"method": "r²SCAN", "program": "our DFT code", "energy_above_hull_meV_per_atom": 14, "magnetic_order": "none"}, "notes_on_the_results": {"notes": ["What a shell has below the lowest energy that is counted, as in the 2s bands of N, O and F, is left out, so its count can be short. That limit may run through a band here, so the marks and centres of P 3p may depend on it.", "The highest energy at which K 3p holds most of the states is −12.24 eV, and the next band begins 0.35 eV above that.", "The rest of the states lies in shells that aren't named, such as most elements' outer s, or in no orbital, as between the atoms. At the conduction-band bottom it is so large that the named shells are a poor description. Most metals' empty p shells aren't projected on, so their neighbours' counts and shares take in part of that weight."]}, "run_times": {"this_property": ["Our DFT code, r²SCAN single point with density of states (8 atoms, 150 k-points, 1,872-point k-mesh for the density of states): 24 s on 16 vCPUs (Intel Xeon)."]}}